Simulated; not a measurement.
{"formula": "K6SnBr8", "space_group": "R-3", "property": "band gap", "method": {"name": "HSE06, without phonons or spin–orbit coupling, but for the values that name the coupling", "program": "dft"}, "notes": ["The change that spin–orbit coupling makes to the gap is from HSE06 made self-consistent with it.", "Coordinates of k are in the reciprocal axes of the conventional cell."], "caution": "The crystal's structure or ground state is in some doubt; see the notes after the results.", "values": {"band_gap_eV": 4.25, "gap_type": "indirect", "valence_top_at": "zone-boundary point k = (0, 0, 1.5)", "conduction_bottom_at": "zone-boundary point k = (0.5, 0, 0.5)", "least_direct_gap_eV": 4.32, "least_direct_gap_at": "zone-boundary point k = (0.5, 0, 0.5)", "band_gap_with_spin_orbit_eV": 4.12, "least_direct_gap_with_spin_orbit_eV": 4.2}, "structure": {"cell": {"a": 9.607, "c": 19.312}, "sites": [["K", "18f", 0.0147, 0.4002, 0.9219], ["Sn", "3a", 0, 0, 0], ["Br", "6c", 0, 0, 0.3392], ["Br", "18f", 0.0093, 0.2586, 0.0883]], "relaxed_in": "r²SCAN+rVV10", "starting_structure": "a calculated one from the Alexandria database"}, "ground_state": {"method": "r²SCAN+rVV10", "program": "dft", "energy_above_hull_meV_per_atom": 32, "band_gap_eV": 3.74, "band_gap_with_spin_orbit_eV": 3.61, "magnetic_order": "none"}, "notes_on_the_results": {"notes": ["The remaining notes are on the crystal's structure and ground state.", "Another structure of this formula, one built by analogy in space group Fm-3m, lies 20 meV per atom below the crystal."], "on_the_method": {"known_error": "In our tests on ten ionic halides to which it gave 4 to 6 eV, HSE06 was 1.1 to 2.6 eV narrower than the measured band gap."}}, "run_times": {"this_property": ["HSE06 single point with band energies, 2 runs (15 atoms): 20 s (9 k-points, bands at 2 k-points) and 36 s (16 k-points, bands at 3 k-points) on 16 vCPUs (Intel Xeon).", "HSE06+SOC single point with band energies (15 atoms, 9 k-points, bands at 2 k-points): 70 s on 32 vCPUs (Intel Xeon).", "Together these used 52 vCPU-minutes."]}}